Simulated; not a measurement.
{"formula": "Fe2Rh5Pd", "space_group": "I4/mmm", "property": "magnetic ground state among collinear orders", "method": {"name": "r²SCAN", "program": "dft", "known_error": "On metals of V to Ni other than oxides and halides in our tests, it told rightly whether a magnet has a net moment or is an antiferromagnet in 82 of 96, made strong magnets' net moments 14% too large on average, and gave moments to 13 of 22 that have no magnetic order. Its competing phases and elements may have used any of our builds. Put on one zero, their energies agreed within 0.13 meV per atom in nine of ten, but about one magnetic run in fifty ended in another state."}, "notes": ["The moments are spins alone, and a site's is that within a sphere whose radius is about 0.4 of its atom's shortest bond.", "A label such as Rh1 counts that element's sites, in the structure's order.", "Moments that are too large can reverse the polarisation's sign, as they do in iron.", "r²SCAN puts the magnetic metals Cr, Fe and Co too low in energy beside many of their compounds, so one that has been made can seem unstable, most of all where that element is among its competing phases.", "In our tests r²SCAN made most magnetic metals' net moments too large, a few by over half. A weak moment can be several times too large, and even a large one may not be real."], "caution": "Some of these results are doubtful; see the notes after them.", "structure": {"cell": {"a": 5.373, "c": 7.555}, "sites": [["Fe", "4c", 0, 0.5, 0], ["Rh", "2a", 0, 0, 0], ["Rh", "8f", 0.25, 0.25, 0.25], ["Pd", "2b", 0, 0, 0.5]], "relaxed_in": "r²SCAN", "starting_structure": "a calculated one from the Alexandria database"}, "values": {"magnetic_order": "ferromagnetic", "kind_of_order_is_decided_in_this_method": true, "net_moment_μB_per_formula_unit": 8.48, "magnetisation_T": 0.91, "site_moments_μB": {"Fe": 3.4, "Rh1": 0.28, "Rh2": 0.4, "Pd": 0.17}, "spin_polarisation_at_fermi_level_percent": -4, "list_of_orders": [{"order": "parallel spins", "energy_meV_per_magnetic_atom": 0}, {"order": "spins opposed in none of the Fe–Fe pairs at 3.78 Å and 1/4 at 3.80 Å", "energy_meV_per_magnetic_atom": 8.2}, {"order": "spins opposed in none of the Fe–Fe pairs at 3.78 Å and half at 3.80 Å", "energy_meV_per_magnetic_atom": 57}, {"order": "spins opposed in none of the Fe–Fe pairs at 3.78 Å and all at 3.80 Å", "energy_meV_per_magnetic_atom": 59}, {"order": "spins opposed in all of the Fe–Fe pairs at 3.78 Å and half at 3.80 Å", "energy_meV_per_magnetic_atom": 70}]}, "ground_state": {"method": "r²SCAN", "program": "dft", "energy_above_hull_meV_per_atom": 41}, "notes_on_the_results": {"notes": ["By their coarse meshes of k-points, the list's energies can be several meV off.", "The polarisation is averaged over about 0.1 eV, and is negative since it favours the minority spin.", "This is the lowest state found from nine collinear starts. The list's distances and energies, per Fe, are from rougher runs with fewer k-points, on the structure relaxed from parallel spins. With the two compared states relaxed and with the full k-points, the best other state lies 11.4 meV per Fe higher. The best other state turns over less often than the simplest orders do, as with two layers up and two down, or unevenly, as with one spin in four. Against parallel spins, the lowest of the simplest lies at +56 meV per Fe with the full k-points. The list leaves out further states, from +73 up."]}}